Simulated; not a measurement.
{"step": "SiCl4* → SiCl3* + Cl*", "covered_by": "Si*, 14 in the cell, or 14.4 a nm²", "face": "CsCl-type RuSi(110)", "about": "Part of a network of reactions for the thermal atomic layer deposition of RuSi on itself. The slab was cut from the crystal at rev-vdW-DF2's lattice (a = 2.931 Å), and is 6.3 Å thick, with its lowest 50% of atoms held and Ru and Si outermost. In rev-vdW-DF2 it had the lowest surface energy of 8 endings of 5 low-index faces that aren't polar, each in its smallest cell, at chemical potentials midway between those of the film's equilibria with its two neighbouring solids. In rev-vdW-DF2's tests of this slab with Cl, CO and an adatom, a finer k-mesh than the energies' moved an energy of adsorption by up to 0.03 eV (1.5%), a wider cell (where the site was the same) by 0.02 eV (1.1%), and more held layers by 0.04 eV (2.2%), where the percentages are of those energies' mean size. The film is taken to be this form of the crystal, though it may grow in another, or be amorphous.", "method": "Plane-wave PAW DFT in our DFT code. rev-vdW-DF2 made the structures and vibrations, from starts that learned potentials proposed, and r²SCAN+rVV10, optB88-vdW and RPBE are single points on those structures. optB88-vdW is close kin to rev-vdW-DF2, so their agreement shows little. RPBE has no dispersion, so it binds large fragments too weakly, to the slab and to each other. A star marks what is adsorbed. Energies are electronic, with no zero-point energy unless they say so. PET-MAD ran with D3 dispersion. The slab is Ru32Si32, with its lowest 32 atoms held, in a cell of 0.97 nm² by 27.5 Å, with a dipole correction. Its k-mesh is 2×2 shifted for structures and 3×3 for energies, which are extrapolated from a Gaussian smearing of 0.2 eV. Each energy had a search for lower electronic states. rev-vdW-DF2's also tested for a magnet, and the other methods have spin only where it found one. In a bond or a structure the slab's atoms are marked (s) and the layer's (l), and z is from the slab's highest atom under the layer alone. Atoms count as bonded within 1.22 times the sum of their covalent radii plus 0.1 Å, and hollows of different stacking aren't told apart. Wavenumbers are with the slab held still, so by the reduced mass the stretch of a bond to one of its atoms is too low, by up to about half where that atom is much the lighter. The layer is held still too, so the stretch of a heavy atom's bond to one of its light atoms can be several times too low. The layer serves as the surface. Its atoms stay near their places in the lowest arrangement found in which all touch the slab, and none of the slab's moves by over about 1.8 Å. Each energy is taken against that layer alone. Whatever the equation names is added to the whole layer. Whether such a layer would form, or last at a process's temperature, isn't tested here. Each reactant and product is at its lowest found, in a cell of its own with the whole layer. But SiCl4* was sought by landing the free molecule, so a lower form may lie behind a barrier. A path may pass through such a form, and the values still count from the given one.", "the_layer_alone_in_rev-vdW-DF2": {"copies_by_their_bonds": {"Si to 1 Ru and 1 Si": 10, "Si to 2 Ru and 1 Si": 4}, "contacts_of_bonding_length_between_copies": {"Si–Si": 22}}, "search": "The learned potential PET-MAD began 18 scans and 40 guesses with the bonds half made, and refined the lowest. DFT tried 2 of its lowest paths, and a lower one may exist. Moves between sites are taken to be faster than the step.", "known_errors": ["Against 15 barriers of small molecules on Ru, Rh, Ir and NiAl, derived from measurements (three are those of functionals that match molecular beams, one of them RPBE), the mean absolute error was 0.41 eV (46% of the mean size) in rev-vdW-DF2, 0.50 (55%) in r²SCAN+rVV10, 0.35 (39%) in optB88-vdW and 0.16 (18%) in RPBE. On average rev-vdW-DF2 put the 7 from the gas 0.56 eV (77%) too low, the 5 splittings on the surface 0.29 eV (31%) too low and the 3 recombinations 0.28 eV (22%) too high. In rev-vdW-DF2, 29 differences between them of over 0.2 eV (0.87 on average) were 58% off, and 86% had the right sign. So rev-vdW-DF2 missed our pass mark (0.2 eV and 25%, with differences under 50% off and 85% right in sign). RPBE met it. Trends between faces are barely tested. No measured case had a halogen, a precursor or a large ligand, or was on Mo or a silicide.", "That check is of clean faces. Among spectators only two values were checked, water's binding among O on Ru and CO's barrier to burning among O on Rh (with 0.44 of a layer, against the measured 0.5), and the mean absolute error was 0.18 eV (20% of the mean size) in rev-vdW-DF2, 0.33 (37%) in r²SCAN+rVV10, 0.18 (21%) in optB88-vdW and 0.27 (30%) in RPBE. These are too few for a pass.", "A lower arrangement may exist. A fragment that is no step's reactant has seldom had such a start.", "Of 161 random states and tops on covered faces, a search twice as long from another seed found one lower by over 0.1 eV for 29 (18%), by 1.12 eV at most, and only a higher one for 25. It found one for 1 of the 2 that had none.", "In 14 random cases with no spin in the narrower cells, VASP's r²SCAN+rVV10 gave the saddles' heights over their two ends within 0.008 eV of this program's on average (1.0% of their mean size), and 0.04 eV at worst."], "outcome": "The top is a saddle that was converged on DFT's forces, with a negative curvature along its mode. DFT relaxations from its two sides gave the structures before and after it. Those could stop at 0.05 eV/Å, so either may be a shelf and no true minimum.", "top_above_the_reactants_eV": {"covered": {"rev-vdW-DF2": 0.84, "r²SCAN+rVV10": 1.11, "optB88-vdW": 0.82, "RPBE": 1.13, "range": "0.31 eV, 32% of their mean size (0.29 eV without RPBE)"}, "clean": {"rev-vdW-DF2": 0.64, "r²SCAN+rVV10": 0.72, "optB88-vdW": 0.72, "RPBE": 1.11}}, "top_above_the_free_molecule_eV": {"covered": {"rev-vdW-DF2": 0.41, "r²SCAN+rVV10": 0.66, "optB88-vdW": 0.28, "RPBE": 1.36, "range": "1.08 eV, 159% of their mean size (0.38 eV without RPBE)", "signs": "agree"}, "clean": {"rev-vdW-DF2": 0.22, "r²SCAN+rVV10": 0.19, "optB88-vdW": 0.21, "RPBE": 1.51}}, "top_above_the_products_eV": {"covered": {"rev-vdW-DF2": 1.57, "r²SCAN+rVV10": 1.68, "optB88-vdW": 1.7, "RPBE": 1.75, "range": "0.18 eV, 11% of their mean size (0.13 eV without RPBE)"}, "clean": {"rev-vdW-DF2": 1.71, "r²SCAN+rVV10": 1.73, "optB88-vdW": 1.69, "RPBE": 1.72}}, "reaction_energy_eV": {"covered": {"rev-vdW-DF2": -0.73, "r²SCAN+rVV10": -0.57, "optB88-vdW": -0.88, "RPBE": -0.61, "range": "0.31 eV, 44% of their mean size (0.31 eV without RPBE)", "signs": "agree"}, "clean": {"rev-vdW-DF2": -1.08, "r²SCAN+rVV10": -1.01, "optB88-vdW": -0.97, "RPBE": -0.61}}, "rise_of_the_top_from_the_clean_face_eV": {"rev-vdW-DF2": 0.19, "r²SCAN+rVV10": 0.47, "optB88-vdW": 0.07, "RPBE": -0.15, "range": "0.62 eV, 282% of their mean size (0.40 eV without RPBE)", "signs": "differ, but only by RPBE's"}, "rates": {"about": "By transition-state theory, at kT/h over the highest in free energy of the top and the two sides, with no tunnelling, diffusion or count of equivalent paths. Where two fragments meet, a constant is per site, and is to be multiplied by both coverages. The adsorbate's atoms vibrate harmonically on a rigid slab, with imaginary modes and those under 50 cm⁻¹ raised to that, which understates the entropy of what is loosely bound. They leave out the layer's own vibrations and the entropy of its arrangements.", "°C": [200, 300, 400], "forward": {"rev-vdW-DF2_zero_point_change_to_the_top_eV": -0.03, "rev-vdW-DF2_prefactor_over_the_top_at_300_°C_per_s": "1.5e+12", "log10_rate_constant_per_s": {"rev-vdW-DF2": [3.6, 5.1, 6.2], "r²SCAN+rVV10": [0.7, 2.7, 4.2], "optB88-vdW": [3.8, 5.3, 6.3], "RPBE": [0.4, 2.5, 4.0], "range": [3.4, 2.8, 2.3], "range_without_RPBE": [3.1, 2.6, 2.1]}}, "backward": {"rev-vdW-DF2_zero_point_change_to_the_top_eV": -0.02, "rev-vdW-DF2_prefactor_over_the_top_at_300_°C_per_s": "2.0e+12", "log10_rate_constant_per_s": {"rev-vdW-DF2": [-4.2, -1.3, 0.7], "r²SCAN+rVV10": [-5.4, -2.3, -0.1], "optB88-vdW": [-5.6, -2.5, -0.3], "RPBE": [-6.1, -2.9, -0.6], "range": [1.9, 1.6, 1.3], "range_without_RPBE": [1.4, 1.2, 1.0]}}, "from_the_gas": {"about": "Of an ideal gas that is trapped at every collision, and then either leaves or takes this step, on 15 sites a nm².", "collisions_per_site_and_s_at_10_Pa": [6200.0, 5600.0, 5200.0], "log10_chance_per_collision": {"rev-vdW-DF2": [-8.2, -7.3, -6.6], "r²SCAN+rVV10": [-10.9, -9.5, -8.4], "optB88-vdW": [-6.8, -6.1, -5.6], "RPBE": [-18.3, -15.6, -13.7], "range": [11.5, 9.5, 8.1], "range_without_RPBE": [4.1, 3.4, 2.8]}}}, "in_rev-vdW-DF2": {"apart": {"SiCl4*": "no bond to the slab", "Cl*": "Cl to 1 Si", "SiCl3*": "Si to 1 Si"}, "along_the_path": {"before": {"eV_against_the_top_on_the_structures_mesh": -0.82, "parting_Si2–Cl4_Å": 2.04, "bonded": "no bond to the slab"}, "top": {"eV_against_the_top_on_the_structures_mesh": 0.0, "parting_Si2–Cl4_Å": 2.19, "bonded": "Si to 1 Si"}, "after": {"eV_against_the_top_on_the_structures_mesh": -1.05, "parting_Si2–Cl4_Å": 3.52, "bonded": "Si to 1 Si; Cl to 1 Si"}}, "at_the_top": {"bonds_to_the_slab_Å": {"Si2–Si(l)": [2.56]}, "own_bonds_Å": {"Cl1–Si2": 2.1, "Si2–Cl3": 2.14, "Si2–Cl4": 2.19, "Si2–Cl5": 2.15}, "bader_charge_e": -0.47, "bader_charges_e": {"Cl1": -0.71, "Si2": 2.34, "Cl3": -0.71, "Cl4": -0.68, "Cl5": -0.71}, "work_function_eV": {"the_layer_alone": 4.31, "with_it": 5.84}, "wavenumbers_cm-1": "7i 23 31 35 57 73 133 144 201 213 224 279 425 450 471", "structure_Å": "Cl1 0.00 0.00 7.43; Si2 0.04 0.12 5.33; Cl3 0.51 2.20 5.25; Cl4 -2.07 -0.46 5.19; Cl5 1.73 -1.20 5.14; Si(l) -0.05 0.12 2.77"}}, "notes": ["SiCl4* is taken as it lands from the gas, with no full bond from its Si to the slab. A form with one may be much lower, and may be the one in which it lands on another face.", "On the clean face, the reactants are still whole on both sides of the saddle, so it only changes how they're bound. ", "The two faces' tops are bound in unlike ways, so their difference includes a change of path.", "In RPBE the reactant lies above the free molecule at this structure, so barriers and rates from that state mean little there."], "notes_on_the_results": {"doubts": ["Cl* moves an atom of the slab or the layer by 0.82 Å, so it doesn't simply lie on the face as that was cut."]}, "run_times": ["a search for a fragment's layers with the learned potential PET-MAD (84 atoms): 1,604 s on 16 vCPUs (AMD EPYC).", "anneals by molecular dynamics, and relaxations with a learned potential, and not DFT (78 atoms): 102 s on one shared H100.", "relaxations with a learned potential, and not DFT (78 atoms): 2 s on one shared H100.", "rev-vdW-DF2 relaxation of a slab in our DFT code, 5 runs (78 atoms): 53 to 91 s each on 16 vCPUs (AMD EPYC, Intel Xeon).", "rev-vdW-DF2 single point on a slab in our DFT code, with a search for lower electronic states, 4 runs (78 to 83 atoms): 35 to 256 s each on 16 vCPUs (AMD EPYC, Intel Xeon).", "a search for a fragment's poses with the learned potential PET-MAD (83 atoms): 463 s on 16 vCPUs (Intel Xeon).", "a search for a step's saddles with the learned potential PET-MAD (83 atoms): 520 s on 16 vCPUs (AMD EPYC).", "rev-vdW-DF2 search for a saddle and its ends in our DFT code, with the learned potential PET-MAD choosing the steps (83 atoms): 880 s on 16 vCPUs (AMD EPYC).", "r²SCAN+rVV10 single point on a slab in our DFT code, with a search for lower electronic states, 2 runs (78 to 83 atoms): 101 to 134 s each on 16 vCPUs (AMD EPYC, Intel Xeon).", "optB88-vdW single point on a slab in our DFT code, with a search for lower electronic states, 2 runs (78 to 83 atoms): 30 to 36 s each on 16 vCPUs (AMD EPYC).", "RPBE single point on a slab in our DFT code, with a search for lower electronic states, 2 runs (78 to 83 atoms): 23 to 29 s each on 16 vCPUs (AMD EPYC).", "rev-vdW-DF2 force constants of an adsorbate by finite differences in our DFT code (83 atoms): 545 s on 16 vCPUs (Intel Xeon)."]}